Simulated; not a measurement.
{"formula": "Zn2Sn2As3N", "space_group": "C2", "property": "Seebeck coefficient against doping and temperature", "of": {"carriers": "holes"}, "method": {"name": "Boltzmann equation at a constant relaxation time, on r²SCAN's bands with spin–orbit coupling", "program": "The DFT code and BoltzTraP2 26.3.1", "known_error": "In our tests on six undoped semimetals at 300 K, it had the wrong sign in four, and missed the measured coefficients by 9 to 177 μV/K. In later tests with the DFT code on ScAs and WSi₂, whose bands overlap by over 1 eV, it had the right signs, and missed their small coefficients by up to 7 μV/K. In our tests on 18 doped crystals with gaps under 1 eV in r²SCAN, it missed 76 measured coefficients by 24 μV/K in the median, and nine in ten by under 100."}, "notes": ["BoltzTraP2 interpolated the bands from 616 k-points that symmetry leaves distinct, and misses further points near the edges by about 2 meV.", "The undoped values hang on the gap, and the coefficient above all on the assumption that electrons and holes have the same relaxation time.", "Each mass is that of one parabolic band with as many holes and the same conductivity or Seebeck coefficient. Those are of the holes alone, and count the undoped crystal's own among them.", "The values without an axis are for grains of all orientations side by side. In so low a symmetry the axes are the conductivity's principal ones, which are found anew at each doping and temperature.", "While one sign of carrier conducts, the coefficient depends on how the relaxation time changes with energy, and not on its length. The second set of values has scattering in proportion to the density of states, which in doped crystals missed measurements by more, nearly always falling short, and sometimes had the wrong sign.", "Doping only moves the Fermi level in the static crystal's bands, which is crude at 10²¹ per cm³. Phonon drag and polarons are left out, and whether the crystal can be so doped or so heated isn't calculated."], "caution": "Some of these results are doubtful; see the notes after them.", "values": {"net_doping_per_cm3": [1e+18, 1e+19, 1e+20, 1e+21], "seebeck_coefficient_microvolt_per_K": {"300 K": [-2, 191, 105, 51], "600 K": [-33, 74, 187, 98], "900 K": [-44, 3, 208, 135]}, "seebeck_coefficient_with_scattering_by_density_of_states_microvolt_per_K": {"300 K": [-112, -148, 12, 7], "600 K": [-61, -95, -124, 11], "900 K": [-41, -55, -123, -27]}, "seebeck_coefficient_by_axis_microvolt_per_K": {"best conducting": {"300 K": [35, 198, 95, 39], "600 K": [-8, 100, 168, 78], "900 K": [-23, 25, 193, 112]}, "second": {"300 K": [-43, 188, 131, 61], "600 K": [-48, 62, 218, 113], "900 K": [-50, 1, 236, 150]}, "third": {"300 K": [-100, 110, 148, 75], "600 K": [-95, -25, 242, 136], "900 K": [-97, -62, 226, 174]}}, "conductivity_over_relaxation_time_1e18_per_ohm_m_s": {"300 K": [0.52, 0.92, 6.1, 37], "600 K": [1.6, 1.5, 5.2, 36], "900 K": [3.1, 2.9, 5.0, 34]}, "conductivity_over_relaxation_time_by_axis_1e18_per_ohm_m_s": {"best conducting": {"300 K": [0.98, 2.1, 13, 59], "600 K": [2.8, 2.9, 11, 57], "900 K": [5.1, 4.9, 9.2, 52]}, "second": {"300 K": [0.36, 0.49, 3.8, 35], "600 K": [1.3, 1.1, 3.8, 34], "900 K": [2.6, 2.3, 4.0, 33]}, "third": {"300 K": [0.21, 0.18, 1.0, 16], "600 K": [0.81, 0.6, 1.3, 17], "900 K": [1.8, 1.5, 1.8, 17]}}, "undoped_seebeck_coefficient_microvolt_per_K": {"300 K": -51, "600 K": -44, "900 K": -49}, "undoped_seebeck_coefficient_with_scattering_by_density_of_states_microvolt_per_K": {"300 K": -93, "600 K": -56, "900 K": -39}, "undoped_seebeck_coefficient_by_axis_microvolt_per_K": {"best conducting": {"300 K": -25, "600 K": -21, "900 K": -28}, "second": {"300 K": -77, "600 K": -58, "900 K": -55}, "third": {"300 K": -111, "600 K": -100, "900 K": -100}}, "undoped_conductivity_over_relaxation_time_1e18_per_ohm_m_s": {"300 K": 0.58, "600 K": 1.7, "900 K": 3.2}, "undoped_conductivity_over_relaxation_time_by_axis_1e18_per_ohm_m_s": {"best conducting": {"300 K": 1.1, "600 K": 2.9, "900 K": 5.1}, "second": {"300 K": 0.43, "600 K": 1.3, "900 K": 2.6}, "third": {"300 K": 0.26, "600 K": 0.86, "900 K": 1.8}}, "undoped_carriers_of_each_sign_per_cm3": {"300 K": 1e+18, "600 K": 4.3e+18, "900 K": 1.1e+19}, "fermi_level_below_the_valence_band_top_eV": {"300 K": [-0.04, 0.01, 0.1, 0.3], "600 K": [-0.11, -0.06, 0.06, 0.28], "900 K": [-0.18, -0.14, 0.0, 0.25]}, "conductivity_mass_in_electron_masses": {"300 K": [0.32, 0.35, 0.46, 0.76], "600 K": [0.48, 0.49, 0.55, 0.79], "900 K": [0.61, 0.62, 0.65, 0.84]}, "seebeck_mass_in_electron_masses": {"300 K": [0.59, 0.64, 0.83, 1.7], "600 K": [0.88, 0.9, 1.0, 1.8], "900 K": [1.2, 1.2, 1.3, 1.8]}, "highest_power_factor_over_relaxation_time_1e10_W_per_m_K2_s": {"300 K": 9.7, "600 K": 34, "900 K": 61}, "doping_at_that_power_factor_per_cm3": {"300 K": 1e+21, "600 K": 1e+21, "900 K": 1e+21}, "seebeck_coefficient_at_that_power_factor_microvolt_per_K": {"300 K": 51, "600 K": 98, "900 K": 135}, "with_a_coefficient_of_at_least_100_microvolt_per_K": {"highest_power_factor_over_relaxation_time_1e10_W_per_m_K2_s": {"300 K": 6.8, "600 K": 34}, "doping_at_that_power_factor_per_cm3": {"300 K": 8e+19, "600 K": 9e+20}, "seebeck_coefficient_at_that_power_factor_microvolt_per_K": {"300 K": 118, "600 K": 100}}, "gap_of_these_bands_eV": 0.01}, "structure": {"cell": {"a": 12.356, "b": 5.621, "c": 5.576, "beta": 116.45}, "sites": [["Zn", "4c", 0.1066, 0, 0.8103], ["Sn", "4c", 0.1169, 0.4271, 0.3949], ["As", "2a", 0, 0.7284, 0], ["As", "4c", 0.2488, 0.7098, 0.7829], ["N", "2b", 0, 0.2142, 0.5]], "relaxed_in": "r²SCAN", "starting_structure": "a calculated one from the Open Quantum Materials Database"}, "ground_state": {"method": "r²SCAN", "program": "dft", "energy_above_hull_meV_per_atom": 92, "magnetic_order": "none"}, "notes_on_the_results": {"notes": ["The undoped crystal's own electrons and holes change the coefficient by 10 μV/K or more up to 10¹⁹ per cm³ at 300 K, up to 10²⁰ at 600 K and up to 10²⁰ at 900 K, and the second set's often at heavier doping and lower temperature too. Those values, of which some even have their sign reversed, hang on the gap, and on giving electrons and holes the same relaxation time. r²SCAN usually makes a gap too narrow. HSE06 gives these bands a gap of 0.27 eV.", "The bands have a gap of 0.01 eV, against a gap or overlap of under 0.05 eV without spin–orbit coupling. A narrow gap or an overlap can change much with the method, and these results with it.", "Within 0.3 eV of their top, the valence bands have maxima at a point near k = (0, 0, 0.04) (2 valleys, in one spin–orbit branch). Here k is in the reciprocal axes of the conventional cell. Valleys with a barrier of under 15 meV between them count as one. Where the coupling parts the spins, a valley that is named for a point may lie beside it.", "If the real crystal has a gap, even HSE06 may leave it too narrow or closed, since the structure was relaxed without one, which can move the bonds that set it.", "The highest power factor is sought among the dopings of 10¹⁷ to 10²¹ per cm³ that give the coefficient the carriers' own sign, and leave the Fermi level within 0.5 eV of the gap. At 300, 600 and 900 K it is still rising at one of those limits. At 300 and 600 K its coefficient is under 100 μV/K in size, so the carriers' own conduction of heat would leave a poor thermoelectric.", "The remaining notes are on the crystal's structure and ground state.", "The ground state's bands, in r²SCAN, touch or overlap only slightly, and that functional can close a real gap."]}, "run_times": {"this_property": ["r²SCAN+SOC single point with band energies, 4 runs (8 atoms, 336 k-points): from 37 s (bands at 65 k-points) to 65 s (bands at 263 k-points) on 16 vCPUs (AMD EPYC), summing to 3.4 min.", "BoltzTraP2, band interpolation and Boltzmann transport (8 atoms, 8 bands, 616 irreducible k-points): 28 s on 4 vCPUs (Intel Xeon).", "BoltzTraP2, band interpolation and search for valleys (8 atoms, 8 bands, 616 irreducible k-points): 25 s on 4 vCPUs (Intel Xeon).", "Together these used 58 vCPU-minutes."]}}